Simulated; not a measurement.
{"formula": "Rb2CoI4", "space_group": "P2_1/m", "property": "effective masses", "method": {"name": "r²SCAN+U+rVV10 without spin–orbit coupling or phonons, as the bare bands' conductivity masses, averaged over each edge's carriers at 300 K", "program": "The DFT code and BoltzTraP2 26.3.1"}, "notes": ["A carrier's mass is the harmonic mean over directions.", "The distance to the next band is the least at one k-point, among the states within 0.1 eV of the edge.", "The masses are averaged over magnetic domains.", "Spin–orbit coupling on its heavy atoms can change the masses markedly.", "The moments are held in their order, which a real crystal may have lost at 300 K. Another order, even of nearly the same energy, can halve or double a heavy mass.", "Values are capped at 50 mₑ. A heavier mass is only rough, and the interpolation's noise can make it far too light.", "These masses can depend strongly on the U, and with the same U two codes differed by a quarter in one of our tests. Real carriers in such a crystal may hop as small polarons, which are left out.", "The remaining notes are on the crystal's structure and ground state.", "In our tests on five chlorides and bromides, the gap in r²SCAN with a U was up to 1.5 eV too narrow.", "With spin–orbit coupling a gap in r²SCAN+U+rVV10 is usually too narrow, so it needn't be nearer the real one than the gap without.", "r²SCAN+U+rVV10 can choose the wrong magnetic order, or give one to a crystal that really has none."], "caution": "Some of these results are doubtful; see the notes after them.", "structure": {"cell": {"a": 7.582, "b": 8.03, "c": 10.288, "beta": 109.76}, "sites": [["Rb", "2e", 0.1972, 0.25, 0.0377], ["Rb", "2e", 0.2972, 0.25, 0.5866], ["Co", "2e", 0.8014, 0.25, 0.2146], ["I", "2e", 0.5804, 0.25, 0.3607], ["I", "2e", 0.631, 0.25, 0.9459], ["I", "4f", 0.0242, 0.5056, 0.2792]], "relaxed_in": "r²SCAN+U+rVV10 (U = 2.3 eV on Co)", "starting_structure": "a measured one from the Crystallography Open Database"}, "values": {"electron_mass_mₑ": 29, "electron_masses_by_direction_mₑ": {"at 15° from c": 14, "along b": 48, "at 15° from the normal to the bc plane": "over 50"}, "electron_density_of_states_mass_mₑ": 9.4, "effective_density_of_conduction_states_at_300_K_per_cm3": 7.2e+20, "distance_to_the_next_conduction_band_of_its_spin_eV": 0.02, "hole_mass_mₑ": 3.1, "hole_masses_by_direction_mₑ": {"along b": 1.4, "at 2° from the normal to the bc plane": 5.3, "at 2° from c": 14}, "hole_density_of_states_mass_mₑ": 4.7, "effective_density_of_valence_states_at_300_K_per_cm3": 2.5e+20, "distance_to_the_next_valence_band_of_its_spin_eV": 0.0}, "ground_state": {"method": "r²SCAN+U+rVV10", "program": "dft", "energy_above_hull_meV_per_atom": 0, "magnetic_order": "antiferromagnetic"}, "notes_on_the_results": {"notes": ["Electrons: 14.3 mₑ at 15° from c, 47.7 along b and 81 at 15° from the normal to the bc plane, with a harmonic mean of 29.0. Their density-of-states mass, with all bands and valleys, is 9.37 mₑ. At the edge's own wavevector, the next band of its spin lies 0.08 eV higher. Among the states within 0.1 eV of the edge, that vertical distance falls to about 0.02 eV.", "The magnetic cell is twice as large as the crystal's primitive cell. That folds the bands, so the next band can be the same one, brought from another wavevector.", "The remaining notes are on the crystal's structure and ground state.", "The ground state's band edges weren't searched for again with spin–orbit coupling, so its gap with that may be too wide."], "on_the_method": {"known_error": "We have no test on magnets or on bands as narrow as its electrons' and holes', whose masses depend strongly on the functional and the U, and whose real carriers often hop as small polarons."}}, "run_times": {"this_property": ["r²SCAN+U+rVV10 single point with band energies, 5 runs (28 atoms, 36 k-points, spin-polarised): from 2.1 min (bands at 26 k-points) to 7.8 min (bands at 320 k-points) on 16 vCPUs (AMD EPYC), summing to 28 min.", "BoltzTraP2, band interpolation and Boltzmann transport (28 atoms, 36 bands, 460 irreducible k-points): 6 s on 4 vCPUs (Intel Xeon).", "Together these used 7.5 vCPU-hours."]}}